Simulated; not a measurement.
{"formula": "Y2Cu3Sn6", "space_group": "I4mm", "property": "optical response and colour of a metal", "method": {"name": "r²SCAN", "program": "dft", "known_error": "In our tests on 21 metals, its reflectance near 633 nm missed the measured one by 4 percentage points in the median, but by 19 to 28 in copper, TiN and AuAl₂, and in an earlier test by 38 in VN."}, "notes": ["The spectrum is that of independent particles, without local fields or spin–orbit coupling. The free electrons' damping isn't calculated, but taken as 0.1 eV. The transitions between bands are smeared by 0.1 eV, and their lifetimes, which would smooth peaks and dips, are left out.", "A reflectance is a flat surface's at normal incidence, and the colour is that of its mirror reflection in daylight. They and ε are means over polarisations. The film is free-standing and has that mean ε, and the sunlight is AM1.5G. The sphere is far smaller than the wavelength, and a value for a range is a mean over photon energy.", "r²SCAN puts the filled d bands of Cu too high, so any transitions from them begin too low, in a true metal by some tenths of an eV.", "The lowest plasmon is taken as the first energy at which ε₁ rises through zero with an ε₂ under 2, or under 5 if that zero is sharp. The strongest peak of energy loss can lie far higher. Over 8 eV ε₁ often grazes zero, so the plasmon can be many eV wide, and another zero could have counted. Its energy hasn't been tested against measurement.", "The remaining notes are on the crystal's structure and ground state.", "r²SCAN puts grey tin, the reference for Sn, about 0.1 eV per atom too far below white tin, the metal (against the real difference in Mehl et al., arXiv:2010.07168). So a metal's formation energy can be about 0.1 eV too high for each Sn atom, as our fit to measured intermetallics also finds, with a wide scatter. That changes its energy above the hull only where elemental Sn is a competing phase."], "values": {"unscreened_plasma_energy_of_free_electrons_eV": 4.29, "least_unscreened_plasma_energy_over_polarisations_eV": 3.17, "polarisation_of_plasmon_and_onset": "across c", "lowest_plasmon_eV": 13.59, "interband_onset_eV": null, "reflectance_percent": {"450 nm": 59, "550 nm": 56, "633 nm": 62, "650 nm": 63}, "permittivity_at_633_nm": {"ε1": -7.2, "ε2": 21}, "interband_ε2": {"0.5 eV": 103, "0.75 eV": 52, "1 eV": 30, "1.25 eV": 25, "1.5 eV": 29, "2 eV": 19, "3 eV": 15, "5 eV": 6.9}, "plasmonic_quality_−ε1/ε2_at_633_nm": 0.35, "colour_CIELAB": {"L*": 81, "a*": 2, "b*": -1, "C*": 3}, "sunlight_absorbed_by_an_opaque_piece_percent": 35, "daylight_through_a_10_nm_film_percent": 22, "width_of_hyperbolic_range_eV": 0.0, "absorption_of_a_small_sphere_in_water_um2_per_um3": {"400 to 700 nm": 14, "700 to 1350 nm": 4.6}, "mean_interband_ε2_from_800_to_2500_nm": 42}, "structure": {"cell": {"a": 4.401, "c": 25.454}, "sites": [["Y", "2a", 0, 0, 0], ["Y", "2a", 0, 0, 0.3153], ["Cu", "2a", 0, 0, 0.5535], ["Cu", "4b", 0, 0.5, 0.4037], ["Sn", "2a", 0, 0, 0.4565], ["Sn", "2a", 0, 0, 0.8461], ["Sn", "4b", 0, 0.5, 0.1071], ["Sn", "4b", 0, 0.5, 0.2209]], "relaxed_in": "r²SCAN", "starting_structure": "a guess, made by putting other elements into another crystal's structure, and relaxing or resizing it with learned potentials"}, "ground_state": {"method": "r²SCAN", "program": "dft", "energy_above_hull_meV_per_atom": 36, "magnetic_order": "none"}, "notes_on_the_results": {"notes": ["The free electrons' plasma energy is 4.29 eV (4.8 across c and 3.2 along c). The plasmon is given for light polarised across c, where the crystal conducts best. With the transitions between bands, the lowest plasmon lies at 13.59 eV, where that polarisation's ε₁ rises through zero and ε₂, with the free electrons' part, is 0.36.", "For light polarised across c, the ε₂ of the transitions between bands is already over 1 at 0.3 eV, the lowest energy that is looked at, so no onset is given. A clear window, in which it stays under 1 just above the plasmon, is looked for only where the plasmon lies under 5 eV.", "At 633 nm, depending on the polarisation, it reflects 65% across c and 56% along c, a contrast of 9 points.", "The absorption of a small sphere of it in water has no strong, clear peak between 0.5 and 5 eV, but rises to 76 μm² per μm³ by 5 eV. The sphere's plasmon needs ε₁ near −3.5 and a small ε₂.", "From 1.16 eV to 1.80 eV, ε₁ is negative for one polarisation and positive for another, and that is the widest of several such stretches. But to count as hyperbolic it has to be larger in size than ε₂ in both, and no such range is 0.05 eV wide. Within that stretch it comes nearest at 1.36 eV, where ε is −11 + 31i across c and 8.9 + 25i along c."]}, "run_times": {"this_property": ["r²SCAN single point with independent-particle optics (11 atoms, 256 k-points, 128-point k-mesh for the optics, 163 bands, k·p interpolation between the k-points): 2.2 min on 4 vCPUs (AMD EPYC)."]}}